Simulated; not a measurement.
{"formula": "Zn2FeAl3O8", "space_group": "R-3m", "property": "magnetic ordering temperature, exchange couplings and magnons", "method": {"name": "r²SCAN+U (U = 2.5 eV on Fe) fit to collinear orders' energies, with a classical Monte Carlo", "program": "The DFT code and UppASD 6.0.2", "known_error": "On oxides and fluorides with a U it was mostly too low, and came within a quarter of the measured ordering temperature for 7 of 9 in our first test but only 1 of 11 in a second, where it gave 0.1 to 2 times the measured one, and it was far too high for a ferromagnetic iodide."}, "notes": ["The couplings are from the energies of collinear orders, with the relaxed crystal held. 6 runs were made, in cells of up to 28 atoms. The k-meshes have 32 to 36 points.", "They are fitted to E = −Σ J e·e over pairs of unit vectors, so a positive J favours parallel spins. There are 3 couplings, out to 8.2 Å, which take in those of longer bonds. They have as many terms as there are energies, so nothing tests the fit.", "The magnons are from linear spin-wave theory without anisotropy.", "The Curie–Weiss temperature is much rougher than an ordering temperature, and can have the wrong sign where couplings compete.", "A coupling's neighbours are the number of such pairs that an atom of its first site has, on average.", "With the same couplings, quantum spins S would have mean-field and Curie–Weiss temperatures (S + 1)/S times as large as these classical ones.", "With a U the couplings and magnons may still be too strong. Classical spins order too low, which can hide that in the temperature.", "The remaining notes are on the crystal's structure and ground state.", "In our tests on oxides, the gap in r²SCAN with a U missed measured ones by 0.5 eV on average, and was about as often too wide as too narrow.", "r²SCAN+U can choose the wrong magnetic order, or give one to a crystal that really has none."], "values": {"neel_temperature_K": 22, "mean_field_temperature_K": 39, "curie_weiss_temperature_K": -69, "model_keeps_the_order": true, "magnon_bandwidth_meV": 5.6, "fastest_magnon_speed_km_per_s": 4.0, "slowest_magnon_speed_km_per_s": 0.79, "mean_spins_with_what_they_induce_μB": {"Fe": 5.0}, "chief_couplings": [{"pair": "Fe–Fe", "distance_Å": 5.74, "neighbours": 6, "spins": "parallel", "J_meV": -0.66}, {"pair": "Fe–Fe", "distance_Å": 5.82, "neighbours": 6, "spins": "opposed", "J_meV": -2.32}, {"pair": "Fe–Fe", "distance_Å": 8.18, "neighbours": 6, "spins": "opposed", "J_meV": 0.0}]}, "structure": {"cell": {"a": 5.745, "c": 14.334}, "sites": [["Zn", "6c", 0, 0, 0.3743], ["Fe", "3a", 0, 0, 0], ["Al", "9d", 0.5, 0, 0.5], ["O", "6c", 0, 0, 0.2364], ["O", "18h", 0.1516, 0.8484, 0.0927]], "relaxed_in": "r²SCAN+U (U = 2.5 eV on Fe)", "starting_structure": "a calculated one, made by putting other elements into a structure from the Materials Project or the Crystallography Open Database and relaxing it with the learned potential PET-OMat"}, "ground_state": {"method": "r²SCAN+U", "program": "dft", "energy_above_hull_meV_per_atom": 10, "magnetic_order": "antiferromagnetic"}, "notes_on_the_results": {"notes": ["All of one atom's couplings add up to: Fe +10.0 meV. In such a sum each counts as positive where it favours this order. In the model, parallel spins lie 14 meV per spin above this order, with the structure held.", "In the model this order is stable against every small turn, so no spiral, canting or other order lies lower."]}, "run_times": {"this_property": ["r²SCAN+U single point, 4 runs (28 atoms, 32 k-points, spin-polarised): 13 to 18 s each on 4 vCPUs (AMD EPYC), summing to 61 s.", "r²SCAN+U single point, 2 runs (28 atoms, 36 k-points, spin-polarised): 8 to 11 s each on 16 vCPUs (AMD EPYC).", "UppASD, classical Heisenberg Monte Carlo temperature scan with the model's ground state and spin waves (2 spins and 18 couplings per cell, supercells of some thousands of spins): 20 s on 16 vCPUs (AMD EPYC).", "Together these used 14 vCPU-minutes."]}}